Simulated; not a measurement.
{"formula": "KGdW2O8", "space_group": "C2/c", "property": "magnetic ground state among collinear orders", "method": {"name": "r²SCAN", "program": "dft", "known_error": "On compounds whose moments are Gd's in our tests, it told rightly whether a magnet has a net moment or is an antiferromagnet in 74 of 88, and gave a net moment to 14 of the 68 antiferromagnets. Its competing phases and elements may have used one too. Put on one zero, their energies agreed within 0.13 meV per atom in nine of ten, but about one magnetic run in fifty ended in another state."}, "notes": ["The moments are spins alone, and a site's is that within a sphere whose radius is about 0.4 of its atom's shortest bond.", "The values with spin–orbit coupling rest on a further run, with no atom moved and the spins started along c. All the others leave it out.", "In a wide-gap oxide of Ti, V, Nb, Ta, Mo or W, the gap in r²SCAN is typically 0 to 15% below the measured edge of absorption, by our tests."], "caution": "Some of these results are doubtful; see the notes after them.", "values": {"magnetic_order": "antiferromagnetic", "kind_of_order_is_decided_in_this_method": false, "net_moment_μB_per_formula_unit": 0.0, "site_moments_μB": {"Gd": [6.87, -6.87]}, "with_spin_orbit": {"sizes_of_spin_moments_μB": {"Gd": 6.84}}, "without_it_on_the_same_k_points": {"sizes_of_spin_moments_μB": {"Gd": 6.87}}, "list_of_orders": [{"order": "the ground state's order (spins opposed in all of the Gd–Gd pairs at 4.09 Å, all at 6.09 Å and none at 7.49 Å)", "energy_meV_per_magnetic_atom": -0.2}, {"order": "spins opposed in all of the Gd–Gd pairs at 4.09 Å, half at 6.09 Å and half at 7.49 Å", "energy_meV_per_magnetic_atom": -0.2}, {"order": "spins opposed in all of the Gd–Gd pairs at 4.09 Å, none at 6.09 Å and all at 7.49 Å", "energy_meV_per_magnetic_atom": -0.2}, {"order": "spins opposed in half of the Gd–Gd pairs at 4.09 Å, none at 6.09 Å and half at 7.49 Å", "energy_meV_per_magnetic_atom": -0.1}, {"order": "parallel spins", "energy_meV_per_magnetic_atom": 0}]}, "structure": {"cell": {"a": 10.718, "b": 10.46, "c": 7.593, "beta": 130.83}, "sites": [["K", "4e", 0, 0.2009, 0.25], ["Gd", "4e", 0, 0.7725, 0.25], ["W", "8f", 0.1954, 0.4993, 0.2361], ["O", "8f", 0.0241, 0.3928, 0.9729], ["O", "8f", 0.1274, 0.0796, 0.6875], ["O", "8f", 0.1904, 0.4256, 0.4428], ["O", "8f", 0.2277, 0.1568, 0.1293]], "relaxed_in": "r²SCAN", "starting_structure": "a measured one from the Crystallography Open Database"}, "ground_state": {"method": "r²SCAN", "program": "dft", "energy_above_hull_meV_per_atom": 0}, "notes_on_the_results": {"notes": ["By their coarse meshes of k-points, the list's energies can be several meV off.", "The lowest orders that were compared lie within 1 meV per magnetic atom of each other, so in this method the crystal would order only below about 10 K, if at all, unless other pairs of spins couple more strongly.", "The magnetic order is undecided, since the lowest states are too close to rank with confidence. One of them has a net moment of 7.0 μB per formula unit, and the values are for another. Spins are opposed in all of the Gd–Gd pairs at 4.09 Å. The spins form alternating (110) layers, 2.9 to 3.5 Å apart.", "This is the lowest state found from ten collinear starts. The list's distances and energies, per Gd, are from rougher runs with fewer k-points, on the structure relaxed from parallel spins. With the full k-points, and relaxed only where that promised a gain, this state lies 0.2 meV per Gd below parallel spins. Relaxing this order promised next to no gain, so its structure is the one to which the parallel start relaxed. The gap depends on the order: in r²SCAN and on the same k-points, another state, with a net moment of 7.0 μB per formula unit, has a gap that is 0.06 eV narrower. The list leaves out further states, from −0.1 up."]}}